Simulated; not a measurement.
{"formula": "MgCd4S5", "space_group": "R3m", "property": "lattice thermal conductivity", "of": {"temperature_K": 600}, "method": {"name": "the phonons' Boltzmann equation with three-phonon, four-phonon and isotope scattering, and wave-like tunnelling between branches, on forces from r²SCAN+rVV10", "program": "The DFT code, phono3py 4.13 and FourPhonon 1.3, with our own scripts for the force constants", "known_error": "In our tests near 300 K, some in PBEsol, crystals that were too anharmonic for this method or had imaginary modes came out at 0.3 to 4 times the measured value."}, "notes": ["Mg and Cd are ordered here on sites with like surroundings, over which a real sample may mix them at random. The conductivity is the ordered model's. Scattering by disorder is left out, so the disordered alloy's may be several times lower, above all where it mixes unlike masses.", "An element's sites are numbered in the order in which the structure lists them.", "Wavevectors q are in the reciprocal axes of the conventional cell.", "The remaining notes are on the crystal's structure and ground state.", "The gap in r²SCAN+rVV10 is typically 20 to 30% too narrow, by our tests."], "caution": "Some of these results are doubtful; see the notes after them.", "values": {"conductivity_W_per_m_K": null}, "structure": {"cell": {"a": 4.108, "c": 50.325}, "sites": [["Mg", "3a", 0, 0, 0], ["Cd", "3a", 0, 0, 0.2], ["Cd", "3a", 0, 0, 0.398], ["Cd", "3a", 0, 0, 0.6008], ["Cd", "3a", 0, 0, 0.7991], ["S", "3a", 0, 0, 0.1497], ["S", "3a", 0, 0, 0.3476], ["S", "3a", 0, 0, 0.5506], ["S", "3a", 0, 0, 0.7488], ["S", "3a", 0, 0, 0.9515]], "relaxed_in": "r²SCAN+rVV10", "starting_structure": "a calculated one from the Alexandria database"}, "ground_state": {"method": "r²SCAN+rVV10", "program": "dft", "energy_above_hull_meV_per_atom": 16, "magnetic_order": "none"}, "notes_on_the_results": {"notes": ["The conductivity isn't settled, since in displacements as large as thermal motion's at 600 K the cubic forces are 32.8% of the harmonic ones, and we trust force constants of the lattice at rest only up to 30%. Its phonons' widths are on average 3.0% of their frequencies. The fitted force constants give no imaginary phonon.", "The solution itself came to 3.27 W/(m K), as a mean over directions. That and the figures below may be far off, and count as no values. In our tests, crystals that were too anharmonic mostly came out at 0.4 to 0.9 times their measured conductivities, but CuI at 4 times. The force constants were fitted to the forces in 142 randomly displaced supercells, with Born charges found by perturbation theory with r²SCAN.", "By direction, the solution came to 3.70 W/(m K) in the plane of a and b, and 2.40 along c.", "The heat capacity is 1.65 MJ/(m³ K). In displacements as large as classical thermal motion's, the cubic forces are 33% of the harmonic ones. The strongest bonds set that figure, which says little of a loosely held atom. Over all the modes, most of which carry little heat, the phonons' widths are on average 3.0% of their frequencies, and would be 1.4% without four-phonon scattering. Four-phonon collisions make 40% of the scattering of those that carry the heat.", "Half of the heat is carried by phonons below 38 cm⁻¹, and nine tenths below 124, in a spectrum that reaches 394. Half is carried by free paths of over 29 nm, in modes that hold 1.5% of the heat capacity. Half is carried by phonons that are faster than 2.0 km/s, and half by those that live longer than 13 ps. These medians follow whichever modes still carry the heat, so more scattering can raise them.", "By frequency, in steps of 20 cm⁻¹ from zero, the shares of the heat are 15, 38, 19, 10, 4, 5, 4 and 3%, with 4% above 160. By branch, counted from the lowest at each wavevector, the first 6 carry 18, 19, 12, 4, 8 and 3%, and the other 24 together 35%.", "These are the 8 modes with the largest shares of the heat on this mesh of 867 wavevectors, each with its number of equivalent wavevectors, its frequency, speed and lifetime, and their joint share: branch 3 at q = (1/17, 0, 0), ×6, 26 cm⁻¹, 4.6 km/s, 51 ps, 6.5%; branch 2 at q = (1/17, 0, 0), ×6, 12 cm⁻¹, 2.1 km/s, 180 ps, 4.7%; branch 1 at q = (1/17, 0, 0), ×6, 10 cm⁻¹, 2.2 km/s, 130 ps, 3.8%; branch 5 at q = (0, 0, 1), a wave that triples the cell, ×2, 33 cm⁻¹, 4.7 km/s, 34 ps, 2.3%; branch 5 at q = (1/17, 0, 1), ×6, 36 cm⁻¹, 3.9 km/s, 22 ps, 2.1%; branch 1 at q = (1/17, 1/17, 1), ×12, 22 cm⁻¹, 2.1 km/s, 48 ps, 2.1%; branch 2 at q = (0, 1/17, 1), ×6, 23 cm⁻¹, 2.5 km/s, 47 ps, 1.8%; branch 1 at q = (1/17, 0, 1), ×6, 18 cm⁻¹, 2.0 km/s, 66 ps, 1.7%. The modes nearest Γ also stand for the longer waves that the mesh misses, so their shares, and those of the lowest frequencies, depend on the mesh. The four-phonon rates are sampled at random, so the lifetime and share of a mode that is scattered mostly that way can be far off.", "It would be 84% higher without four-phonon scattering, 1% higher with one isotope of each element, and 2% lower by relaxation times, which treat every collision as resisting the flow. The rise without four-phonon scattering is more than those collisions' share suggests, partly since it rests on modes with little other scattering, which are sampled coarsely. Tunnelling between modes gives 5% of it, or 0.17 W/(m K), which is left out of the shares of the heat above. Our own correction for the longest sound waves, which phono3py's mesh samples poorly, gives 11% of the conductivity. In grains of 100 nm, whose walls scatter every phonon, it is 2.25 W/(m K), or 69% as much. Of the heat in those grains, tunnelling aside, half is carried below 50 cm⁻¹ and nine tenths below 140, and the lowest three branches carry 36%. With the bulk crystal's tunnelling, the conductivity within such a grain is 2.68 W/(m K) along a, 2.68 along b and 1.41 along c. Tunnelling isn't calculated again for the mean values without four-phonon scattering, with one isotope of each element and in grains, but is held at 0.17 W/(m K).", "By the fitted force constants, the lowest optical mode at Γ is 29 cm⁻¹, moving the atoms mostly perpendicular to c, with 80% of its kinetic energy on Cd (26% on Cd3 and 25% on Cd2) and 20% on S; and the lowest mode of the waves that double the cell, at q = (0, 0, 3/2), is 16 cm⁻¹, moving the atoms mostly perpendicular to c, with 78% of its kinetic energy on Cd (33% on Cd1 and 25% on Cd4) and 22% on S. Under 40 cm⁻¹ the fit can be off by tens of cm⁻¹, and can hide a weak instability.", "A separate calculation of its harmonic spectrum, by frozen waves, found no imaginary mode at its own wavevectors."]}, "run_times": {"this_property": ["Drawing of randomly displaced supercells: 1 s on 4 vCPUs (AMD EPYC).", "r²SCAN+rVV10 single point, 124 runs: from 7 s (50 atoms, 4 k-points) to 49 s (40 atoms, 12 k-points) on 16 vCPUs, summing to 25 min.", "r²SCAN+rVV10 single point, 22 runs: from 21 s (40 atoms, 4 k-points) to 28 s (30 atoms, 8 k-points) on 4 vCPUs (AMD EPYC), summing to 9.1 min.", "r²SCAN DFPT permittivity and Born charges with their ground state (10 atoms, 100 k-points, further k-points of its own for the field's response): 23 s on 16 vCPUs (AMD EPYC).", "phono3py and FourPhonon, phonon Boltzmann transport with three-phonon scattering and randomly sampled four-phonon processes, after a fit of force constants to given forces (10 atoms, 867 three-phonon q-points): 2.3 min on 16 vCPUs (AMD EPYC).", "Together these used 8.0 vCPU-hours."]}}